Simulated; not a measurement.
{"formula": "Ti8MoSi2", "space_group": "C2/m", "property": "orbital make-up of the electronic states", "method": {"name": "r²SCAN, with Löwdin's projections of the states", "program": "our DFT code", "known_error": "In our tests on 61 crystals, our DFT code and VASP agreed within 0.05 eV on a centre and 1 point on a share nine times in ten, but another choice of orbitals often changes a share by 10 to 60% of itself, and typically moves a centre by 0.1 eV, or by 0.3 for an early metal's d and 0.7 for a metal's p."}, "notes": ["Our DFT code projects the states on free atoms' orbitals, made orthogonal by Löwdin's method, and our own script averages over energy, so counts and shares are approximate.", "A shell's centre is the mean energy of the middle 80% of its filled states, over all its element's atoms, and its marks are the means around their 10% and 90% points. Its count includes its share of the bonds, so a formally empty shell has one too.", "Energies are from the Fermi level, and states are counted down to −17 eV. A shell may have gaps between its marks, so its centre is a mean and needn't be a level. Weight in a distant band can pull a mark far out, and the centre too.", "Densities of states are of both spins, and are converged to about 5%, except beside narrow peaks and in dips. Those at the Fermi level are averaged over about 0.1 eV, so beside a steep edge they take in its tail.", "The rest of the states lies in shells that aren't named, such as most elements' outer s, or in no orbital, as between the atoms. Most metals' empty p shells aren't projected on, so their neighbours' counts and shares take in part of that weight."], "structure": {"cell": {"a": 14.854, "b": 3.909, "c": 6.72, "beta": 113.42}, "sites": [["Ti", "4i", 0.088, 0, 0.4608], ["Ti", "4i", 0.1749, 0, 0.9278], ["Ti", "4i", 0.318, 0, 0.722], ["Ti", "4i", 0.4656, 0, 0.2084], ["Mo", "2a", 0, 0, 0], ["Si", "4i", 0.3075, 0, 0.3248]], "relaxed_in": "r²SCAN", "starting_structure": "a calculated one from the Alexandria database"}, "values": {"filled_shells": {"Ti 3d": {"electrons_per_atom": 2.9, "centre_eV": -1.4, "lower_mark_eV": -3.4, "upper_mark_eV": -0.3}, "Mo 4d": {"electrons_per_atom": 5.6, "centre_eV": -1.85, "lower_mark_eV": -3.0, "upper_mark_eV": -0.6}, "Si 3p": {"electrons_per_atom": 3.3, "centre_eV": -3.05, "lower_mark_eV": -4.6, "upper_mark_eV": -1.3}}, "states_at_the_fermi_level_per_eV_per_atom": 0.82, "mean_states_per_eV_per_atom_in_ranges_from_the_fermi_level": {"−1.5 to 0 eV": 1.09, "−0.3 to 0 eV": 0.95, "0 to 0.3 eV": 0.91, "0 to 1.5 eV": 1.04}, "shares_at_the_fermi_level_percent": {"Ti 3d": 79, "Mo 4d": 8, "Si 3p": 3, "the rest": 9}, "states_at_the_fermi_level_per_eV_per_atom_of_its_element": {"Ti 3d": 0.9, "Mo 4d": 0.75, "Si 3p": 0.15}}, "ground_state": {"method": "r²SCAN", "program": "our DFT code", "energy_above_hull_meV_per_atom": 110, "magnetic_order": "none"}, "notes_on_the_results": {"notes": ["Within 1.5 eV of the Fermi level the density of states, per eV and atom and averaged over about 0.1 eV, is highest (1.32) at −0.65 eV. Within 1.5 eV of the Fermi level it is lowest (0.81) at +0.45 eV."]}, "run_times": {"this_property": ["Our DFT code, r²SCAN single point with density of states (11 atoms, 600 k-points, 3,564-point k-mesh for the density of states): 2.8 min on 16 vCPUs (Intel Xeon)."]}}